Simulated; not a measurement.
{"formula": "Ti2NiPt2CuZn2", "space_group": "P-4m2", "property": "electric field gradients and quadrupole couplings", "method": {"name": "r²SCAN", "program": "our DFT code", "known_error": "These runs use our DFT code's usual PAW data, as the ground state did."}, "notes": ["The gradients are for atoms at rest. Vzz is the tensor's principal value of largest size. A coupling is the size of eQVzz/h, for the isotope's tabulated quadrupole moment Q (Stone, IAEA, INDC(NDS)-0833, 2021). A site's number counts its element's sites in the structure's order.", "Spin–orbit coupling is left out, which can move the gradients at and beside Pt. In our tests it moved some heavy elements' by next to nothing, and Bi's in Bi₂Se₃ by over half."], "caution": "Some of these results are doubtful; see the notes after them.", "structure": {"cell": {"a": 4.269, "c": 6.112}, "sites": [["Ti", "2g", 0, 0.5, 0.2454], ["Ni", "1a", 0, 0, 0], ["Pt", "1b", 0.5, 0.5, 0], ["Pt", "1d", 0, 0, 0.5], ["Cu", "1c", 0.5, 0.5, 0.5], ["Zn", "2g", 0, 0.5, 0.7495]], "relaxed_in": "r²SCAN", "starting_structure": "a calculated one from the Open Quantum Materials Database"}, "values": {"sites": {"Ti": {"Vzz_1e21_V_per_m2": -0.13, "asymmetry": 0.53, "isotope": "49Ti", "quadrupole_coupling_size_MHz": 0.784, "highest_NQR_line_MHz": 0.163}, "Ni": {"Vzz_1e21_V_per_m2": -0.4, "asymmetry": 0.07, "isotope": "61Ni", "quadrupole_coupling_size_MHz": 1.56, "highest_NQR_line_MHz": 0.781}, "Pt1": {"Vzz_1e21_V_per_m2": -2.39, "asymmetry": 0.03, "Vzz_axis": "along c"}, "Pt2": {"Vzz_1e21_V_per_m2": 1.08, "asymmetry": 0.04, "Vzz_axis": "along c"}, "Cu": {"Vzz_1e21_V_per_m2": -0.03}, "Zn": {"Vzz_1e21_V_per_m2": -0.34, "asymmetry": 0.72, "isotope": "67Zn", "quadrupole_coupling_size_MHz": 1.01, "highest_NQR_line_MHz": 0.279}}}, "ground_state": {"method": "r²SCAN", "program": "our DFT code", "energy_above_hull_meV_per_atom": 40, "magnetic_order": "antiferromagnetic"}, "notes_on_the_results": {"notes": ["By Löwdin's projections in our DFT code, Pt1's d orbitals hold 9.03 electrons, and dxy + dx²−y² − (dxz + dyz)/2 − dz² is −0.03, with z along the axis of Vzz; Pt2's d orbitals hold 9.06 electrons, and dxy + dx²−y² − (dxz + dyz)/2 − dz² is +0.02, with z along the axis of Vzz. These counts move charge from anions to cations, so they compare only between sites with like neighbours, and to about 0.03 electron. A positive imbalance makes Vzz more positive, but uneven p orbitals, which aren't counted, often outweigh it.", "The gradient at Pt1 and Pt2 is what is left of large parts that cancel.", "The gradient at Ni is less sure than the known error says. In our repeats of gradients over 0.3 × 10²¹ V/m² that passed our other checks, our DFT code's and VASP's sizes differed by over a quarter at 17 of 48 sites of Ni, against 4% of the sites of most other elements.", "At Ti, Ni, Cu and Zn, a coarser mesh of k-points may change the gradient by up to a quarter, or by 0.04 × 10²¹ V/m² where it is small.", "We haven't compared a gradient at Pt1 and Pt2 with measurement, so the known error doesn't cover it.", "At Cu the asymmetry comes out as 0.07, and 63Cu's coupling and highest NQR line as 0.156 and 0.078 MHz. Only Vzz is given as a value, and it shows only that the gradient is near zero, since in a metal so small a one may be mostly the k-mesh's noise.", "The gradients are those of the magnetic state, whose order, uneven filling of the orbitals or slight distortion can give a site a gradient or an asymmetry that the structure's symmetry forbids. Where it makes a site's atoms differ, the largest is given. Vzz runs from −0.13 to −0.08 at Ti. An NQR line leaves out the hyperfine field of that order, which would split it.", "The remaining notes are on the crystal's structure and ground state.", "Only some starts reach its moments, and DFT often gives such a metal moments that the real one lacks, so this one's may not be real."]}, "run_times": {"this_property": ["Our DFT code, r²SCAN single point with electric field gradients (16 atoms, 864 k-points, spin-polarised): 3.9 min on 16 vCPUs (Intel Xeon).", "Our DFT code, r²SCAN single point with electric field gradients on a coarser k-mesh as a check (16 atoms, 384 k-points, spin-polarised): 3.0 min on 16 vCPUs (Intel Xeon).", "Our DFT code, r²SCAN single point (16 atoms, 384 k-points, spin-polarised): 73 s on 16 vCPUs (AMD EPYC).", "Together these used 2.2 vCPU-hours."]}}